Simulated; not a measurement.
{"formula": "CsCdRuBr6", "space_group": "C2", "property": "magnetic ordering temperature, exchange couplings and magnons", "method": {"name": "r²SCAN+rVV10 fit to collinear orders' energies, with a classical Monte Carlo", "program": "The DFT code and UppASD 6.0.2", "known_error": "On insulators in our tests, it came within a quarter of the measured ordering temperature for 8 of 17, and was mostly too high."}, "notes": ["These values belong to the calculated collinear order, which may well not be the real one, and another order would have others.", "The couplings are from the energies of collinear orders, with the relaxed crystal held. 11 runs were made, in cells of up to 72 atoms. The k-meshes have 12 to 18 points.", "The Curie–Weiss temperature is much rougher than an ordering temperature, and can have the wrong sign where couplings compete.", "A coupling's neighbours are the number of such pairs that an atom of its first site has, on average.", "With the same couplings, quantum spins S would have mean-field and Curie–Weiss temperatures (S + 1)/S times as large as these classical ones.", "The remaining notes are on the crystal's structure and ground state.", "Without a U, the gap in r²SCAN+rVV10 of a compound with moments on an open d shell can be several times too narrow.", "r²SCAN+rVV10 can choose the wrong magnetic order, or give one to a crystal that really has none."], "caution": "Some of these results are doubtful; see the notes after them.", "values": {"curie_temperature_K": 4.2, "mean_field_temperature_K": 9.9, "curie_weiss_temperature_K": 9.9, "model_keeps_the_order": true, "magnon_bandwidth_meV": 9.8, "mean_spins_with_what_they_induce_μB": {"Ru": 1.0}, "chief_couplings": [{"pair": "Ru–Ru", "distance_Å": 6.7, "neighbours": 2, "J_meV": 0.69}, {"pair": "Ru–Ru", "distance_Å": 6.88, "neighbours": 2, "J_meV": 0.05}, {"pair": "Ru–Ru", "distance_Å": 6.91, "neighbours": 2, "J_meV": 0.54}]}, "structure": {"cell": {"a": 17.412, "b": 11.737, "c": 6.879, "beta": 112.81}, "sites": [["Cs", "2a", 0, 0, 0], ["Cs", "2b", 0, 0.4771, 0.5], ["Cd", "4c", 0.2469, 0.8202, 0.7284], ["Ru", "4c", 0.2488, 0.1556, 0.7635], ["Br", "4c", 0.154, 0.292, 0.8465], ["Br", "4c", 0.1557, 0.1673, 0.38], ["Br", "4c", 0.1574, 0.6612, 0.8495], ["Br", "4c", 0.1581, 0.5074, 0.2941], ["Br", "4c", 0.1591, 0.9971, 0.8036], ["Br", "4c", 0.1617, 0.8084, 0.2992]], "relaxed_in": "r²SCAN+rVV10", "starting_structure": "a calculated one from the Alexandria database"}, "ground_state": {"method": "r²SCAN+rVV10", "program": "dft", "energy_above_hull_meV_per_atom": 70, "magnetic_order": "ferromagnetic", "kind_of_order_is_decided_in_this_method": false}, "notes_on_the_results": {"notes": ["They are fitted to E = −Σ J e·e over pairs of unit vectors, so a positive J favours parallel spins. There are 5 couplings, out to 8.1 Å, which take in those of longer bonds. Of the couplings, 2 are too small to tell from none, and taken as none. The fit misses the energies by 0.01 meV per spin, where those energies span 2.5 meV per spin.", "All of one atom's couplings add up to: Ru +2.55 meV.", "In the model this order is stable against every small turn, so no spiral, canting or other order lies lower.", "In one direction its order has next to no stiffness, since its layers or chains are hardly coupled or since couplings cancel, and a lone layer or chain of such spins never quite orders. So the Monte Carlo's figure is only an estimate: the temperature at which the order spreads across the finite sample that was simulated, or across one of its layers. Whether and where the real crystal orders would depend on its anisotropy and on quantum fluctuations, which are left out.", "The magnons are from linear spin-wave theory without anisotropy, and some spins twist almost freely, at least in one direction, so no stiffness is given for the long waves.", "The remaining notes are on the crystal's structure and ground state.", "The crystal's relaxation began in space group P312 with 9 atoms in the primitive cell, and didn't keep that symmetry.", "The ground state leaves out spin–orbit coupling, which is strong on Ru, and can change or remove the moments, and with them the order and any gap."]}, "run_times": {"this_property": ["r²SCAN+rVV10 single point, 11 runs (spin-polarised): from 57 s (36 atoms, 18 k-points) to 3.4 min (72 atoms, 12 k-points) on 16 vCPUs (Intel Xeon), summing to 23 min.", "UppASD, classical Heisenberg Monte Carlo temperature scan with the model's ground state and spin waves (4 spins and 12 couplings per cell, supercells of some thousands of spins): 33 s on 16 vCPUs (AMD EPYC).", "Together these used 6.3 vCPU-hours."]}}